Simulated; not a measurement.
{"formula": "YSbSe3", "space_group": "P2_1/m", "property": "point defect", "of": {"defect": "Mn on Sb's site"}, "method": {"name": "HSE06 supercell at one k-point, with the atoms held where r²SCAN+rVV10 left them after a search in PBEsol, and corrected for its size", "program": "VASP 6.6.1, with our DFT code for the band gap and the permittivities, and pydefect 0.10.1 for the correction", "known_error": "Twelve levels of V to Ni in five semiconductors, none an oxide or halide, lay 0.2 eV too near the valence band on average and up to 0.75."}, "notes": ["Charges from +4 to −2 were calculated, in a supercell of 50 atoms whose images lie 10.9 Å apart. There, at one mean-value k-point, away from Γ, VASP relaxed 39 defect structures with PBEsol, and then, with r²SCAN+rVV10, the best at each charge that the defect held. A relaxation stops, often at its first step in the second functional, once it is predicted to gain under 4 meV more in the first or 8 meV in the second, and that gain is counted. One that runs out of steps may have up to 50 meV left. The size correction (after Kumagai and Oba) uses a static permittivity of 8 to 28 by axis.", "Where Mn has a partly filled d or f shell, its levels are less sure, since its structures and spins come from semilocal functionals, and a hybrid too can misplace such a shell.", "Only the nearest neighbours are listed, so longer bonds may be left out.", "The remaining notes are on the crystal's structure and ground state.", "Without spin–orbit coupling, a narrow gap in r²SCAN+rVV10 of a compound of Sb, Te, Hg or Tl can be too wide as well as too narrow."], "caution": "Some of these results are doubtful; see the notes after them.", "values": {"host_band_gap_eV": 1.33, "stable_charges": [0, -1], "further_charges_may_be_stable": true, "transition_levels": [{"charges": "0/-1", "above_valence_band_eV": null, "below_conduction_band_eV": null}]}, "structure": {"cell": {"a": 7.237, "b": 4.044, "c": 9.69, "beta": 90.37}, "sites": [["Y", "2e", 0.0745, 0.25, 0.1839], ["Sb", "2e", 0.4128, 0.25, 0.7979], ["Se", "2e", 0.1, 0.25, 0.6569], ["Se", "2e", 0.4211, 0.25, 0.3424], ["Se", "2e", 0.7718, 0.25, 0.9921]], "relaxed_in": "r²SCAN+rVV10", "starting_structure": "a calculated one from the Alexandria database"}, "ground_state": {"method": "r²SCAN+rVV10", "program": "our DFT code", "energy_above_hull_meV_per_atom": 30, "magnetic_order": "none"}, "notes_on_the_results": {"notes": ["VASP then ran HSE06 on five of the defect's structures and on the perfect cell, with the atoms held. Those are the states that were stable in r²SCAN or might become so, with any other spin that lay lowest in PBEsol but that neither of the two could hold, and the hybrid hasn't tested any other charge. The valence-band top is the perfect cell's highest level, moved by r²SCAN's step from its k-point to the true top, and the gap of 1.3 eV is HSE06's by our DFT code. These values leave out spin–orbit coupling, which narrows the ground state's gap by 0.05 eV.", "As the Fermi level rises through the gap, the defect's charge goes from 0 to −1. (0/−1) isn't settled: at a charge of 0, a further hole may well be held like the one before it, but this method can't show by how much. It isn't known whether the defect can turn positive.", "Counting from the valence-band top, the study from r²SCAN+rVV10's energies, in the same gap, has (0/−1) not settled.", "At a charge of −1, with five unpaired electrons and 97% of the atoms' spin on one Mn, it has 6 Se at 2.52 to 3.38 Å, where Sb had 6 Se at 2.64 to 3.20 Å.", "In HSE06 some of the charge is in a band at a charge of +4, +2, 0 and −2, so those are left out.", "These further numbers aren't settled. A state at a charge of 0 isn't counted, since some of the charge is in a band. If it is counted, then by HSE06's own states, at +4, +2, 0, −1 and −2, (0/−1) lies 0.10 eV inside the valence band. The energy of so spread a hole depends on the cell. At its one k-point, the perfect crystal's highest filled level lies 0.25 eV below the valence-band top, and the hole gains up to 0.09 eV by exchange with itself."]}, "run_times": {"this_property": ["Our DFT code, r²SCAN single point, 2 runs (10 atoms): 13 s (36 k-points) and 20 s (140 k-points) on 4 vCPUs (AMD EPYC).", "Our DFT code, r²SCAN single point with band energies (10 atoms, 36 k-points, bands at 86 k-points): 12 s on 16 vCPUs (AMD EPYC).", "Our DFT code, r²SCAN single point with band energies, 2 runs (10 atoms, 36 k-points): 12 s (bands at 22 k-points) and 22 s (bands at 29 k-points) on 4 vCPUs (AMD EPYC).", "Our DFT code, HSE06 single point with band energies (10 atoms, 72 k-points, bands at 3 k-points): 4.0 min on 16 vCPUs (Intel Xeon).", "Our DFT code, r²SCAN single point with band energies (10 atoms, 72 k-points, bands at 4 k-points): 11 s on 4 vCPUs (Intel Xeon 6975P-C).", "Our DFT code, r²SCAN DFPT Γ-point phonons, permittivity and Born charges with their ground state (10 atoms, 96 k-points, further k-points of its own for the field's response): 68 s on 16 vCPUs (AMD EPYC).", "pydefect, finite-size charge corrections, 44 runs: 2 to 5 s each on 4 vCPUs, summing to 1.9 min.", "Its runs, timed or not, include those on the perfect crystal, and the semilocal search for the defect's structures."]}}